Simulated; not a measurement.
{"property": "capture of carriers at a defect's level", "host": "β-Ga₂O₃", "formula": "Ga2O3", "space_group": "C2/m", "defect": "W on a site of Ga", "symbol": "W_Ga", "level": "(+2/+1)", "lies_on": "site 2 of Ga's 2 kinds (6 O at a mean 2.00 Å in the crystal)", "series": ["Capture at the levels of W_Ga in β-Ga₂O₃", "Capture at the (+2/+1) level of W_Ga in β-Ga₂O₃, alone and with a neighbouring defect", "Capture at the (+2/+1) level of defects on a site of Ga in β-Ga₂O₃", "Capture at the (+2/+1) level of W on a cation's site, in several hosts"], "method": "Every value is calculated by DFT, and not measured, in our plane-wave PAW DFT code. Each is under its method's name: the screened hybrid HSE06; DD-r²SCAN, which is r²SCAN with a share of 1/ε∞ = 0.265 of unscreened exact exchange; the middle-range hybrid HISS; or plain r²SCAN, whose gap is too narrow. The cell has 170 sites, on r²SCAN's lattice, with one mean-value k-point and smooth cutoffs centred on 510 eV (HSE06 and HISS) and 540 eV (DD-r²SCAN and r²SCAN). Each charge's start came from a search of many sites, shapes and spins in r²SCAN and HSE06. HSE06 relaxed those starts. To find two states that a downhill path joins, one charge's structure is then given the other charge and relaxed. Each method relaxed both states at those spins, and followed each along the line through the minima, with closed shells kept unpolarised. Lower electronic states were searched for at both minima's structures, and not at the other points. The points take a looser SCF tolerance than the default, which moved a test's energy by under 0.2 meV. Where the carrier leaves its orbital on the defect, the difference of the two curves is extended as a straight line. Levels have Kumagai and Oba's correction (Phys. Rev. B 89, 195205), and count from that method's own band edges. The ions beyond the cell are added, as a second vibration that a point charge displaces, to the relaxation energies, Huang–Rhys factors, light, barriers and cross-sections. Cross-sections follow Alkauskas, Yan and Van de Walle (Phys. Rev. B 90, 075202), on each method's anharmonic curves. All take HSE06's electron–phonon coupling with the bands within 26 meV of the edge, uncorrected for the cell's charge, and a point charge's Sommerfeld factor at HSE06's harmonic mean mass. That analysis is by our own code. There is no spin–orbit coupling, dispersion term, vibrational entropy or narrowing of the gap by vibrations.", "lab_check": {"result": "This kind missed most of the marks that were set before it was compared with measurements. Only its levels passed. The figures are HSE06's, mostly for Si, Ge and GaN, and no gate oxide or silicon nitride was checked.", "levels": "Passed in HSE06 and DD-r²SCAN, and missed in the other two. 55 of 57 were found, and missed by 0.13 eV on average (10% of the gap), and by up to 0.67. DD-r²SCAN's missed by 0.13, HISS's by 0.18 and r²SCAN's by 0.28. Differences within a host missed by 0.14 eV, which is 90% of their mean size, though those over 0.2 eV had the right sign in 93% of pairs. The only three in oxides (Ga₂O₃ and ZnO) were all about 0.4 eV too shallow (34 to 71% of their depth). HSE06's gaps of GaN and AlN are 8% too narrow, and the other hybrids' 5 to 16% too wide. Oxides' gaps may be further off.", "relaxation_energies": "Missed. 20 were too large by 0.17 eV on average (53% of the measured mean), as an offset and not a factor, and the other hybrids' were larger still. In GaN about 0.07 eV of that comes from how the measured ones are defined. Changes within a host were good to 28%, and those over 0.1 eV had the right sign in 96% of pairs. Ten phonon energies were 37% too low, largely as they leave out the ions beyond the cell.", "light": "Missed. All 16 energies were too low, by 0.45 eV on average (17%; DD-r²SCAN's missed by 12% and HISS's by 11%) and by up to 1.3 in ZnO, though changes over 0.2 eV within a host all had the right sign. Ten widths in GaN were within 11% on average, but their order was unreliable.", "cross_sections": "Missed badly. 30 of 44 got a value. The 16 that release under three times their relaxation energy were off by a median factor of 10, and by up to 10⁵. The other 14 were off by a median factor of about 6,000, and by up to 10¹⁰ or more, nearly all too low, as were all 7 at attractive centres.", "barriers": "Missed. The cross-sections' own had a value for only 11, which missed by 0.02 eV on average, or as much as their size. Of the 16 classical barriers on the curves, 8 were under 0.1 eV, and the rest were 0.12 to 2.3 eV. So a high barrier or a small cross-section here doesn't show that the real capture is slow."}, "known_error": "A random sample, of 69 levels of 25 defects, was repeated in HSE06 in a cell about twice as large, at one k-point. In gaps over 2 eV the levels moved by 0.3% of the gap on average, the relaxation energies by 1.5% of their mean and the barriers by 5% of theirs. In narrower gaps those were 1.3%, 7% and 27%, the last mostly in a few cases. Cross-sections typically moved under twofold, but at worst by over 10⁵ (in Ge). By the later, fuller set of those repeats, about one in nine distances between the minima, and one in seven Huang–Rhys factors, moved by 10% or more. Searching 26 crossings in all coordinates changed their barriers by about 20% of their mean, and lowered 5 by over 0.1 eV. In a small cell, VASP's HSE06 repeated 172 sums of the two relaxation energies to 0.3% of their mean in the wider gaps, and to 0.5% in the narrower. In one more it ended in another electronic state, and was 55% higher. A barrier that rests on an extended curve is rough. Searching 47 defects again, with three times the random moves, found a state that was over 0.1 eV lower at 5 of their 154 stable charges (3%), all in oxides.", "definitions": "Q is the mass-weighted distance along the straight line from the higher charge's minimum (x = 0) to the lower's (x = 1). A charge's relaxation energy is its energy at the other's structure above its own minimum. Its phonon energy is from the cell's curvature along Q about that minimum, and its Huang–Rhys factor counts the phonons in its relaxation. A barrier on the curves is the least classical energy at which the two states meet, with the carrier at its band's edge. Tunnelling or a crossing off the line can make a real activation energy far lower, and a repulsive centre's field adds to it. Marcus's is (released − λ)²/4λ, for the mean relaxation energy λ, where the two are within twofold. A capture is inverted if it releases more than the final charge's relaxation energy. Light's energies are vertical ones, between the level and that band's edge. They're given where they lie in the gap and both charges keep the carrier on the defect, and don't show that it glows. A width is at half height, for a Gaussian. It takes one vibration along the line for all those in the cell, and so is narrower than they would give wherever soft and stiff ones both take part. A cross-section is for direct capture by many phonons alone, into one final structure, and is the coefficient over √(3kT/m), with the density-of-states mass. It leaves out capture through excited or hydrogen-like states, other vibrations, Auger capture and light, so a real one can be far larger. The carrier is taken to be in its band, though many oxides trap holes by themselves. A host's atom between the sites, with an empty site beside it, has sometimes just swung aside by about 1 Å, with its bonds whole. A small v is a vacancy.", "notes_with_values_in_HSE06_unless_they_name_another_method": ["In this host HSE06 traps a hole with no defect, about 0.24 eV from its band's edge. So a defect binds one only by as much as its level is deeper than that.", "Some of these results are doubtful; see the notes after them."], "band_gap_eV": {"HSE06": 4.21, "DD-r²SCAN": 5.54, "HISS": 5.39, "r²SCAN": 3.02}, "level_above_valence_band_eV": {"HSE06": 2.99, "DD-r²SCAN": 3.51, "HISS": 3.44, "r²SCAN": 2.27}, "distance_between_the_minima_u½Å": {"HSE06": 1.72, "DD-r²SCAN": 1.76, "HISS": 1.79, "r²SCAN": 1.67}, "longest_move_of_an_atom_Å": {"HSE06": 0.12, "DD-r²SCAN": 0.13, "HISS": 0.14, "r²SCAN": 0.12}, "part_of_each_relaxation_energy_from_ions_beyond_the_cell_eV": 0.3, "states": [{"charge": 2, "net_spin_μB": 1, "structure_in_HSE06": "One W lies on a 6-fold site of Ga, with 6 O at 1.91 to 2.07 Å.", "relaxation_energy_eV": {"HSE06": 1.02, "DD-r²SCAN": 1.08, "HISS": 1.11, "r²SCAN": 0.95}, "phonon_energy_meV": {"HSE06": 46, "DD-r²SCAN": 47, "HISS": 47, "r²SCAN": 45}, "Huang_Rhys_factor": {"HSE06": 19.0, "DD-r²SCAN": 20.0, "HISS": 21.0, "r²SCAN": 18.0}}, {"charge": 1, "net_spin_μB": 2, "structure_in_HSE06": "One W lies on a 6-fold site of Ga, with 6 O at 1.95 to 2.11 Å.", "relaxation_is_a_rough_one_from_an_extended_curve_in": "r²SCAN", "relaxation_energy_eV": {"HSE06": 1.01, "DD-r²SCAN": 1.09, "HISS": 1.12, "r²SCAN": 0.92}, "phonon_energy_meV": {"HSE06": 45, "DD-r²SCAN": 46, "HISS": 46, "r²SCAN": 44}, "Huang_Rhys_factor": {"HSE06": 20.0, "DD-r²SCAN": 21.0, "HISS": 22.0, "r²SCAN": 18.0}}], "electron_capture": {"reaction": "W_Ga(+2) + e⁻ → W_Ga(+1)", "centre": "attractive", "energy_released_eV": {"HSE06": 1.22, "DD-r²SCAN": 2.03, "HISS": 1.95, "r²SCAN": 0.76}, "barrier_rests_on_an_extended_curve_in": "HSE06, DD-r²SCAN, HISS and r²SCAN", "barrier_on_the_curves_eV": {"HSE06": 0.01, "r²SCAN": 0.01}, "Marcus's_barrier_eV": {"HSE06": 0.01, "DD-r²SCAN": 0.21, "HISS": 0.16, "r²SCAN": 0.01}, "emitted_light_eV": {"HSE06": 0.21, "DD-r²SCAN": 0.95, "HISS": 0.83}, "absorbed_light_that_frees_the_carrier_eV": {"HSE06": 2.23, "DD-r²SCAN": 3.11, "HISS": 3.05, "r²SCAN": 1.7}, "doubts_on_the_cross_section": "An attractive centre often captures much faster through its hydrogen-like states.", "direct_multiphonon_cross_section_at_300_K_cm²": {"HSE06": 1.8e-15, "DD-r²SCAN": 2.4e-17, "HISS": 7.5e-17, "r²SCAN": 1.6e-15}, "its_range_among_the_hybrids_in_decades": 1.9, "in_HSE06": {"coupling_eV_per_u½Å": 0.0064, "coupling_taken_at": "W_Ga(+1)", "Sommerfeld_factor_at_300_K": 15.0, "coefficient_at_300_K_cm³_per_s": 4e-08, "cross_section_cm²": {"150 K": 3.6e-15, "450 K": 1.1e-15}, "its_activation_energy_near_300_K_eV": -0.03}}, "hole_capture": {"reaction": "W_Ga(+1) + h⁺ → W_Ga(+2)", "centre": "repulsive", "energy_released_eV": {"HSE06": 2.99, "DD-r²SCAN": 3.51, "HISS": 3.44, "r²SCAN": 2.27}, "barrier_rests_on_an_extended_curve_in": "HSE06, DD-r²SCAN and HISS", "Marcus's_barrier_eV": {"HSE06": 0.97, "DD-r²SCAN": 1.36, "HISS": 1.22, "r²SCAN": 0.48}, "emitted_light_eV": {"HSE06": 1.97, "DD-r²SCAN": 2.43, "HISS": 2.34, "r²SCAN": 1.32}, "its_width_at_0_K_eV": {"HSE06": 0.55, "DD-r²SCAN": 0.57, "HISS": 0.57, "r²SCAN": 0.53}, "absorbed_light_that_frees_the_carrier_eV": {"HSE06": 4.0, "DD-r²SCAN": 4.59, "HISS": 4.56}, "doubts_on_the_cross_section": "The coupling along the line is very weak, as it is where symmetry forbids it, so other vibrations, or a band just past the edge, may carry the capture. A point charge overstates the repulsion of so heavy or weakly screened a carrier.", "direct_multiphonon_cross_section_at_300_K_cm²": {"HSE06": "under 1e-24", "DD-r²SCAN": "under 1e-24", "HISS": "under 1e-24", "r²SCAN": "under 1e-24"}, "in_HSE06": {"coupling_eV_per_u½Å": 0.0023, "coupling_taken_at": "W_Ga(+1)", "Sommerfeld_factor_at_300_K": 1.4e-05}}, "agreement_between_methods": {"the_level_lies": {"in the gap's upper half": "HSE06, DD-r²SCAN, HISS and r²SCAN"}, "the_lower_barrier_on_the_curves_is": {"the electron's": "HSE06, DD-r²SCAN, HISS and r²SCAN"}, "the_electron's_capture_is": {"inverted": "HSE06, DD-r²SCAN and HISS", "not inverted": "r²SCAN"}, "the_hole's_capture_is": {"inverted": "HSE06, DD-r²SCAN, HISS and r²SCAN"}, "range_of_λ_among_the_hybrids_as_percent_of_its_mean": 9}, "atoms_in_HSE06": {"orbital_that_takes_the_carrier": "By Löwdin's projections at x = 0.5 and one k-point, which can make like atoms differ, it has 71% on W1 (mostly d), 8% on O2 (mostly p) and 5% on O1 (mostly p), and 0% on the half of the atoms that is furthest from the defect.", "bonds_and_near_distances_that_change_most_Å_from_+2_to_+1": ["O4–Ga3 2.262 → 2.135", "O2–W1 1.930 → 2.046", "O4–W1 1.930 → 2.028", "Ga1–O2 2.044 → 1.947", "O4–Ga2 2.249 → 2.160", "O1–W1 1.914 → 1.984"], "columns": "atom | place at x = 0, in Å from the defect's middle | move to x = 1, in Å | moments at x = 0 and 1, in μB | Bader charges likewise", "nearest_atoms": ["W1 | 0.00 0.00 0.00 | -0.02 -0.03 0.03 | 0.77 1.55 | 2.92 2.51", "O1 | -1.89 0.00 -0.29 | -0.07 0.02 -0.05 | -0.01 0.05 | -1.27 -1.31", "O2 | 0.27 1.51 -1.16 | 0.04 0.08 -0.02 | 0.04 0.08 | -1.26 -1.31", "O3 | 0.27 -1.51 -1.16 | 0.02 -0.03 0.01 | 0.04 0.03 | -1.26 -1.29", "O4 | 1.85 0.00 0.56 | 0.06 -0.03 0.10 | 0.00 0.03 | -1.30 -1.34", "O5 | -0.19 -1.52 1.39 | 0.03 -0.07 0.04 | 0.03 0.05 | -1.33 -1.33", "O6 | -0.19 1.52 1.39 | 0.01 0.01 0.01 | 0.03 0.03 | -1.33 -1.34", "Ga1 | -0.02 3.14 0.04 | 0.01 -0.03 -0.05 | 0.02 0.02 | 2.05 2.05", "Ga2 | 1.75 1.59 2.16 | 0.00 -0.03 -0.02 | 0.00 0.01 | 2.04 2.05", "Ga3 | 1.75 -1.60 2.16 | 0.00 0.03 -0.02 | 0.00 0.02 | 2.04 2.04"]}, "curves_in_HSE06": {"columns": "x | Q in u½Å | the cell's energy in eV above its own minimum, of W_Ga(+2) | of W_Ga(+1). Brackets mark a point that the curve leaves out, as one charge's electrons are changing their state there or before it, and a dash one that wasn't obtained.", "points": ["-1.77 | -3.04 | 2.613 | –", "-1.32 | -2.27 | 1.411 | –", "-0.88 | -1.51 | 0.610 | –", "-0.43 | -0.75 | 0.146 | (1.354)", "0.00 | 0.00 | 0.000 | (0.712)", "0.25 | 0.43 | 0.047 | 0.407", "0.50 | 0.86 | 0.184 | 0.181", "0.75 | 1.29 | 0.409 | 0.045", "1.00 | 1.72 | 0.720 | 0.000", "1.44 | 2.48 | 1.467 | 0.139", "1.92 | 3.30 | 2.555 | 0.598", "2.41 | 4.14 | (3.930) | 1.399", "2.92 | 5.02 | – | 2.601"]}, "host_crystal": {"primitive_cell_Å": ["0.0000 3.0398 0.0000", "-1.3888 0.0000 5.6410", "6.1283 -1.5199 0.0022"], "supercell_matrix": [[-2, -2, -1], [-4, 1, 0], [1, -1, -2]], "nearest_image_Å": 12.6, "means_over_directions_in_r²SCAN": {"optical_permittivity": 3.78, "static_permittivity": 11.0, "mean_longitudinal_optical_phonon_meV": 80}, "masses_of_one_band_and_valley_in_HSE06": {"electron": {"density_of_states": 0.27, "harmonic_mean": 0.27}, "hole": {"density_of_states": 3.7, "harmonic_mean": 3.6}}}, "notes_on_the_results": {"notes_with_values_in_HSE06_unless_they_name_another_method": ["In HSE06, DD-r²SCAN and HISS the carrier changes its orbital on the defect between the minima. The curves keep to one orbital, so barriers beyond that change are less sure."]}, "run_times": ["HSE06 relaxation and search for lower electronic states in our DFT code, 3 runs (170 atoms): 31 to 45 s each on one H100.", "HSE06 in our DFT code: both charges' relaxations, the points of both curves, and the searches for lower electronic states (170 atoms): 313 s on one H100.", "HSE06 relaxation of the perfect supercell, and band edges in the primitive cell, in our DFT code (170 atoms): 19 s on one H200.", "HSE06 electron–phonon couplings with the band edges in our DFT code (170 atoms): 236 s on one H100.", "DD-r²SCAN in our DFT code: both charges' relaxations, the points of both curves, and the searches for lower electronic states (170 atoms): 533 s on one H100.", "DD-r²SCAN relaxation of the perfect supercell, and band edges in the primitive cell, in our DFT code (170 atoms): 17 s on one H200.", "HISS in our DFT code: both charges' relaxations, the points of both curves, and the searches for lower electronic states (170 atoms): 491 s on one H100.", "HISS relaxation of the perfect supercell, and band edges in the primitive cell, in our DFT code (170 atoms): 51 s on one H200.", "r²SCAN in our DFT code: both charges' relaxations, the points of both curves, and the searches for lower electronic states (170 atoms): 2,452 s on 32 vCPUs (AMD EPYC 9755).", "r²SCAN relaxation of the perfect supercell, and band edges in the primitive cell, in our DFT code (170 atoms): 20 s on 32 vCPUs (AMD EPYC)."]}